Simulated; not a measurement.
{"formula": "CuCr4RhSe8", "space_group": "F-43m", "property": "plasma frequency and Fermi velocity", "method": {"name": "r²SCAN", "program": "The DFT code and BoltzTraP2 26.3.1", "known_error": "In our tests on 28 metals, its plasma frequencies missed the measured ones by 13% in the median and were mostly too high, most of all in the magnets Fe and FeSn, at 1.7 and 2.6 times the measured."}, "notes": ["BoltzTraP2 interpolated the bands from 35 irreducible k-points. The sums over the Fermi surface are at 300 K, without spin–orbit coupling. The plasma frequency is Drude's, unscreened. All electrons are taken to have one mean free path λ, which isn't calculated. Correlations that make electrons heavier are left out.", "These are the figures of the magnetic order that is given, and can change much with that order.", "The remaining notes are on the crystal's structure and ground state.", "Without a U, r²SCAN can turn an insulating sulfide or selenide with moments into a metal, as r²SCAN did GaV₄S₈ in our tests, though most such metals had no gap in HSE06 either.", "r²SCAN can give a metal moments that are too large, or that the real one lacks, and can choose the wrong order."], "caution": "The crystal's structure or ground state is in some doubt; see the notes after the results.", "values": {"plasma_frequency_eV": 2.13, "rms_fermi_velocity_1e5_m_per_s": 3.43, "resistivity_times_mean_free_path_1e-16_ohm_m2": 40.2, "spin_polarisation_of_current_percent": -65}, "structure": {"cell": {"a": 10.428}, "sites": [["Cu", "4a", 0, 0, 0], ["Cr", "16e", 0.6271, 0.6271, 0.6271], ["Rh", "4c", 0.25, 0.25, 0.25], ["Se", "16e", 0.3842, 0.3842, 0.3842], ["Se", "16e", 0.8675, 0.8675, 0.8675]], "relaxed_in": "r²SCAN", "starting_structure": "a calculated one from the Open Quantum Materials Database"}, "ground_state": {"method": "r²SCAN", "program": "dft", "energy_above_hull_meV_per_atom": 62, "magnetic_order": "ferrimagnetic", "kind_of_order_is_decided_in_this_method": null}, "notes_on_the_results": {"notes": ["The mean plasma frequency is 0.89 eV for the majority spin and 1.94 eV for the minority spin, which add in squares. In these sums the two spins have 0.10 and 0.20 states per eV and atom, with root-mean-square velocities of 2.43 and 3.85 × 10⁵ m/s. With one relaxation time, the current's spin polarisation is 65%, in favour of the minority spin.", "The remaining notes are on the crystal's structure and ground state.", "The ground state leaves out spin–orbit coupling, which is strong on Rh, and can change or remove the moments, and with them the order and any gap.", "An antiferromagnet with a longer period may be lower."]}, "run_times": {"this_property": ["r²SCAN single point with band energies, 2 runs (14 atoms, 7×7×7 k-mesh, spin-polarised): 2.2 min (bands at 20 k-points) and 2.7 min (bands at 35 k-points) on 4 vCPUs (Intel Xeon).", "r²SCAN single point with band energies (14 atoms, 7×7×7 k-mesh, bands at 320 k-points, spin-polarised): 15 min on 16 vCPUs (Intel Xeon).", "BoltzTraP2, band interpolation and Boltzmann transport, 2 runs (14 atoms, 10 bands): 5 s (20 irreducible k-points) and 5 s (35 irreducible k-points) on 4 vCPUs (AMD EPYC).", "Together these used 4.4 vCPU-hours."]}}